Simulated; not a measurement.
{"formula": "MnNi5", "space_group": "P4/mmm", "property": "magnetocrystalline anisotropy and orbital moments", "method": {"name": "r²SCAN with spin–orbit coupling, in the projected form, by second variation, summed by tetrahedra", "program": "dft", "known_error": "On 20 ferromagnetic metals in our tests, given their measured structures and orders, it had the measured easy direction for 16 and the anisotropy constant within a factor of two for 10, but another order can reverse its sign. r²SCAN has no unique form for spins that can tilt. On 60 random magnets with small cells, in the DFT code but with smearing, older PAW data and coarser k-meshes, the spin–orbit part in its multicollinear form, which we trust less, differed from the projected form's by a median of 21%, and had the other sign for 6. In the projected form, second variation came within 10% of self-consistent runs for 56 of the 58 of those that had both."}, "notes": ["These values belong to the calculated collinear order, which may well not be the real one, and another order would have others.", "The anisotropy is for 0 K, and includes the dipolar energy. We haven't tested the orbital moments against measurements.", "The remaining notes are on the crystal's structure and ground state.", "r²SCAN can give a metal moments that are too large, or that the real one lacks, and can choose the wrong order."], "caution": "The crystal's structure or ground state is in some doubt; see the notes after the results.", "structure": {"cell": {"a": 2.503, "c": 10.479}, "sites": [["Mn", "1a", 0, 0, 0], ["Ni", "1d", 0.5, 0.5, 0.5], ["Ni", "2g", 0, 0, 0.3379], ["Ni", "2h", 0.5, 0.5, 0.1746]], "relaxed_in": "r²SCAN", "starting_structure": "a calculated one from the Alexandria database"}, "values": {"anisotropy_constant_MJ_per_m3": -0.55, "anisotropy_energy_meV_per_magnetic_atom": -0.056, "easy_plane_at_right_angles_to": "c", "direction_is_clear_of_the_k_point_error": true, "orbital_moments_μB": {"spins along c": {"Mn": 0.012, "Ni1": 0.055, "Ni2": 0.056, "Ni3": 0.033}, "spins along a": {"Mn": 0.016, "Ni1": 0.052, "Ni2": 0.056, "Ni3": 0.028}}}, "ground_state": {"method": "r²SCAN", "program": "dft", "energy_above_hull_meV_per_atom": 80, "magnetic_order": "ferrimagnetic", "kind_of_order_is_decided_in_this_method": false}, "notes_on_the_results": {"notes": ["In the calculated order, spins are parallel out to 2.45 Å, and opposed in all of the Mn–Mn pairs at 2.50 Å and in none of the Ni1–Ni1 pairs at 2.50 Å. That leaves out the Ni atoms with smaller moments. An element's sites are numbered as they come in the structure. The real crystal's pattern can be another.", "Spin–orbit coupling is added to the collinear state by second variation. In r²SCAN the spin moments within atomic spheres are Mn ±3.50; Ni1 0.87 and −0.83; Ni2 −0.88 to 0.92; Ni3 0.51 and −0.45 μB. The magnetic atoms are taken to be those of Mn, Ni1 and Ni2.", "The spins lie in the plane at right angles to c. Along c they cost 0.056 meV per magnetic atom more, so K = −0.55 MJ/m³, to within about 0.02 from the k-points and how they are summed.", "In meV per magnetic atom, the energy along a less that along c is made of −0.062 from spin–orbit coupling in second variation with smearing, −0.001 from removing the smearing and +0.006 from the dipolar fields between the atoms (without a sample's shape). Half the change in each element's spin–orbit energy is Mn −0.044, Ni −0.018. That splits what two elements cause together equally between them, and would add up to the first part if second order were exact.", "Orbital moments are means over a site's atoms, projected on orthogonalised (Löwdin) atomic orbitals, in second variation, and positive where parallel to the atom's spin.", "The dipolar part is summed over the spin density of the run without spin–orbit coupling. It leaves out each atom's field on itself, taking an atom to be all the points that lie nearest to it.", "In its projected form, r²SCAN sees the spin density only along the direction that is being tested, so a tilt of the spins away from that direction has no exchange field.", "The finest k-mesh has 1,352 points. The directions' energies are summed on it by tetrahedra, which have no smearing but converge more slowly with the k-mesh. The density, the spin and orbital moments and the elements' shares have a Gaussian smearing of 0.1 eV. The PAW data and the cutoff, of 528 eV, are the defaults of the DFT code.", "The remaining notes are on the crystal's structure and ground state.", "Another structure of this formula, one from Alexandria in space group Cmmm, lies 73 meV per atom below the crystal.", "The magnetic order is undecided, since the lowest states are too close to rank with confidence.", "In its magnetic order, a distortion shifts atoms by up to 0.04 Å, which is averaged out in the structure that is given."]}, "run_times": {"this_property": ["r²SCAN single point (24 atoms, 169 k-points, spin-polarised): 68 s on 8 vCPUs (Intel Xeon).", "NumPy and SciPy, dipolar sum over the spin density: 14 s on 8 vCPUs (Intel Xeon).", "r²SCAN single point with force-theorem magnetic anisotropy, continued from the converged state, 2 runs (24 atoms, 169 k-points, spin-polarised): 6.4 min and 11 min (1,352-point k-mesh for the non-self-consistent bands) on 8 vCPUs (Intel Xeon).", "Together these used 2.5 vCPU-hours."]}}